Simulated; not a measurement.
{"formula": "SrIn2O4", "space_group": "Pnma", "property": "relaxed structure and ground state", "method": {"name": "PBE0", "program": "dft", "in_general": "The crystal is relaxed with density functional theory in a plane-wave PAW code, using PBE0, a hybrid functional with a quarter of exact exchange, with spin. DFT starts from a learned potential's guess (PET-MAD or PET-OMat) where that lies near the starting structure, and from the starting structure too where the guess goes far. A few collinear magnetic orders are tried wherever a moment survives, and the relaxation keeps the starting symmetry unless such an order lowers it. All this is at 0 K, for perfectly ordered crystals, without zero-point energy, spin–orbit coupling, a Hubbard U or long-range dispersion forces. Here r²SCAN relaxes each crystal first and searches its magnetic orders. PBE0 then relaxes it again on a coarser k-mesh, and its energy is corrected to the usual mesh by the change that r²SCAN shows between the two. In HSE06, where we tested it, that leaves an error of about 2 meV per atom in an insulator, and up to 20 in a metal. Where both functionals give a crystal no moments and a gap of over 0.15 eV, and r²SCAN shows that the coarser mesh displaces its structure, that is corrected in the same way.", "caveats": ["Here k is in the reciprocal axes of the conventional cell. PBE0 is meant for wide gaps. In our tests, those that it put under 5 eV were 0.5 eV too wide on average, though ZnO's and AgCl's were a little too narrow."]}, "values": {"volume_Å3_per_atom": 13.22, "density_g_per_cm3": 6.84, "formation_energy_eV_per_atom": -2.039, "band_gap_eV": 4.22, "least_direct_gap_eV": 4.28, "magnetic_order": "none"}, "structure": {"cell": {"a": 9.84, "b": 3.268, "c": 11.509}, "sites": [["Sr", "4c", 0.2441, 0.25, 0.1523], ["In", "4c", 0.0691, 0.25, 0.3884], ["In", "4c", 0.0813, 0.25, 0.8938], ["O", "4c", 0.0805, 0.25, 0.574], ["O", "4c", 0.2937, 0.25, 0.834], ["O", "4c", 0.3798, 0.25, 0.5212], ["O", "4c", 0.4768, 0.25, 0.2829]], "relaxed_in": "PBE0", "starting_structure": "a measured one from the Crystallography Open Database", "before_relaxation": {"space_group": "Pnma", "cell": {"a": 9.809, "b": 3.265, "c": 11.449}, "sites": [["Sr", "4c", 0.2447, 0.25, 0.1528], ["In", "4c", 0.0708, 0.25, 0.3889], ["In", "4c", 0.0804, 0.25, 0.8936], ["O", "4c", 0.083, 0.25, 0.571], ["O", "4c", 0.296, 0.25, 0.827], ["O", "4c", 0.379, 0.25, 0.519], ["O", "4c", 0.477, 0.25, 0.278]]}}, "measured": ["Measured at an unlisted temperature: a = 9.809 Å, b = 3.265 Å and c = 11.449 Å (Zeitschrift für anorganische und allgemeine Chemie, 1973; COD 2002261). The relaxed volume is 0.9% larger. In the measured cell, the relaxed fractional coordinates put every atom within 0.09 Å of its measured place."], "notes_on_the_results": {"notes": ["Relaxed SrIn₂O₄: space group Pnma, 28 atoms in the primitive cell, 13.22 Å³ per atom, 6.84 g/cm³", "Neighbours: Sr has 8 O at 2.54 to 2.74 Å. In1 and In2 have 6 O at 2.14 to 2.24 Å [InO₆ octahedron, angles 81 to 105°]. O1, O2 and O3 have 3 In at 2.14 to 2.24 Å and 2 Sr at 2.54 to 2.68 Å. O4 has 3 In (2 at 2.15 and 1 at 2.17 Å) and 2 Sr at 2.73 and 2.74 Å. The shortest Sr–In distance is 3.22 Å, Sr–Sr 3.27 Å and In–In 3.27 Å.", "Formation energy: −2.039 eV per atom, from fcc Sr (space group Fm-3m), tetragonal In (space group I4/mmm) and O₂ molecules.", "Magnetism: no moments.", "r²SCAN had relaxed the crystal to 13.29 Å³ per atom.", "Band gap (PBE0): 4.22 eV, indirect, from a point near k = (0, 0.19, 0.41) to Γ. The least direct gap is 4.28 eV, at Γ. On this structure r²SCAN's gap is 2.64 eV, and its least direct gap is 2.69 eV. Here k is in the reciprocal axes of the conventional cell. PBE0 is meant for wide gaps. In our tests, those that it put under 5 eV were 0.5 eV too wide on average, though ZnO's and AgCl's were a little too narrow."]}, "run_times": {"this_calculation": ["r²SCAN single point, 2 runs (28 atoms): 6 s (24 k-points, spin-polarised) and 11 s (108 k-points) on 16 vCPUs (AMD EPYC).", "r²SCAN single point, 2 runs (28 atoms): 12 s (12 k-points) and 46 s (108 k-points) on 4 vCPUs.", "r²SCAN relaxation (28 atoms, 24 k-points, 4 steps): 37 s on 4 vCPUs (Intel Xeon Platinum 8175M).", "PBE0 relaxation (28 atoms, 12 k-points, 5 steps): 64 s on 16 vCPUs (Intel Xeon).", "r²SCAN single point with band energies, 2 runs (28 atoms, 24 k-points): 11 s (bands at 71 k-points) and 31 s (bands at 37 k-points) on 16 vCPUs (AMD EPYC).", "r²SCAN single point with band energies (28 atoms, 24 k-points, bands at 10 k-points): 13 s on 4 vCPUs (AMD EPYC).", "PBE0 single point with band energies (28 atoms, 24 k-points, bands at 3 k-points): 59 s on 16 vCPUs (Intel Xeon).", "Together these used 56 vCPU-minutes."]}}